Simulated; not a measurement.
{"material": "amorphous SiO₂/largely crystalline HfO₂ with an oxide layer of 50% Ce and 50% Ti", "family": "dipole layers between amorphous silica and largely crystalline hafnia", "design": {"dopant": "Ti", "codopant": "Ce", "share": 50}, "added_cations_1e14_per_cm2": {"Ce": 3.63, "Ti": 3.63}, "method": "Learned potentials made this structure. NEP89 quenched the two films, and PET-MAD relaxed them, and then, with every mass set to 25 u, melted the middle of the stack at 5000 K, held it at 3200 K for 4.5 ps, cooled it to 1400 K in 9 ps and then to 100 K, and relaxed it. r²SCAN at 500 eV (PAW, Γ point, dipole correction) then relaxed it for up to 12 steps, towards 0.12 eV/Å. Atoms tagged 0 stayed where the potentials put them, and those tagged 2 moved as one body. The undoped stacks' and crystalline oxides' values were calculated beforehand in the DFT code, with the same PAW files. A threshold shift is the vacuum step of a blank, which is the same stack with a layer of HfO₂, less this stack's.", "check_against_measurements": "This method missed its check: for six elements, differences between mean shifts were 0.32 V off, where 0.25 was allowed and predicting no change gives 0.44. That supports a large change's direction, and not its size. The other quantities are unchecked. No measured shift was compared for Ce. Measured with Ti alone, in other stacks: about +0.25 V for 1 nm of its oxide (Maeng et al., Applied Physics Letters 96, 082905, 2010).", "limits": "There is no silicon channel, gate metal or fixed charge, and the layer was put at the interface by hand. The potentials have no explicit long-range electrostatics. PET-MAD's energies favour large dipoles more than r²SCAN's do, so it probably exaggerates differences between layers. The slab's free faces can set its gap. The melt's height is fixed by an assumed volume for each oxide, which the added thickness mostly repeats.", "note": "This is one small glass. Its step scatters from glass to glass by 0.6 to 1.2 V, depending on the layer, so only the mean of many is a prediction. A state's shares are as the DFT code divides it among the atoms, and another division would give other shares.", "zero_of_the_shifts": "The blank only adds HfO₂ to HfO₂, which should shift nothing, yet its vacuum step lies 0.26 ± 0.05 V from that of the stack with no layer, for an unknown cause. So the zero of these shifts is unsure by about that much, and those from the blank were mostly more negative than the measured ones.", "threshold_shift_of_all_cells_V": {"mean": -0.348, "standard_error": 0.055, "cells": 124, "mean_from_the_stack_with_no_layer": -0.085}, "r2SCAN": {"vacuum_step_hafnia_less_silica_eV": -1.441, "slab_gap_eV": 1.446, "highest_filled_state_shares": {"O": 0.95, "Si": 0.0, "Hf": 0.04, "Ce": 0.01, "Ti": 0.0}, "lowest_empty_state_shares": {"O": 0.04, "Si": 0.0, "Hf": 0.0, "Ce": 0.96, "Ti": 0.0}, "threshold_shift_V": -0.254, "largest_force_left_eV_per_angstrom": 0.08, "dopants": {"Ce": {"effective_coordination_number": 4.96, "oxygen_bond_angstrom": 2.232, "share_of_its_oxygens_on_Si": 0.53, "share_of_its_oxygens_on_Hf": 0.47}, "Ti": {"effective_coordination_number": 3.99, "oxygen_bond_angstrom": 1.835, "share_of_its_oxygens_on_Si": 0.36, "share_of_its_oxygens_on_Hf": 0.43}}, "Si_O_Si_bridges": 40, "oxygens_on_one_Si": 16, "O_O_bonds": 0}, "structure_from_the_learned_potentials": {"cell_angstrom": [10.5, 10.5, 29.0], "elements": "O O O O O Si Si O O O O O O O Si O O Si O O O Si Si Si Si O O Si O O O Si O Si O O O O O O O Si O O O Si O Si O O Si Si O O Si O Si O O Si Si O O O Si O Si O O Si O Si O O O O Hf Hf O Hf Hf O O O O O O O O Hf O O Hf Hf O Hf O Hf Hf O O O Hf O Hf Hf O Hf O Hf O O O O Hf O Hf Hf O Hf O Hf O Hf O O O O O O O O O O O O O O O Hf Hf Hf O O O O O O O Ce O O Ti O O Ce O O O Ti O O O Ce Ti Ti O Ce", "tags": "000100001100000111100001011101001111100100100110101111101101001110011110211212212211111222212122211111211222112122121222111211122212112221212112111111111111111111111111", "positions_angstrom": [[8.595, 2.858, 5.094], [7.49, 2.323, 7.404], [4.572, 2.184, 7.688], [5.171, 4.354, 11.757], [8.938, 7.068, 8.345], [7.246, 3.088, 5.995], [4.482, 1.883, 6.099], [7.182, 4.684, 6.277], [8.103, 3.337, 11.96], [5.541, 2.51, 10.094], [0.291, 10.341, 7.758], [3.583, 8.041, 5.642], [9.866, 8.601, 6.052], [5.073, 6.066, 6.206], [10.054, 2.414, 5.696], [0.927, 6.96, 11.91], [2.953, 8.448, 12.88], [5.037, 1.399, 9.054], [6.096, 0.165, 9.246], [5.875, 2.416, 5.415], [7.478, 7.368, 6.244], [3.532, 6.531, 6.246], [8.811, 2.454, 8.326], [3.964, 5.223, 11.167], [6.568, 6.095, 6.78], [8.859, 3.667, 9.367], [3.653, 0.745, 9.536], [5.096, 2.726, 11.637], [2.935, 6.519, 7.766], [3.627, 4.929, 9.615], [10.207, 0.818, 5.358], [3.209, 9.513, 6.229], [10.3, 4.548, 11.52], [0.233, 10.308, 11.215], [3.356, 8.613, 10.21], [4.233, 3.696, 14.234], [8.967, 1.136, 9.204], [2.65, 5.409, 5.432], [6.499, 6.269, 8.401], [5.616, 2.9, 16.4], [4.184, 0.282, 5.854], [2.167, 3.931, 5.973], [1.138, 5.679, 9.66], [8.343, 9.506, 7.871], [10.048, 2.59, 7.306], [7.707, 6.742, 9.407], [6.81, 0.549, 14.739], [9.527, 10.202, 8.768], [8.114, 5.718, 10.576], [0.786, 3.398, 5.27], [1.056, 5.5, 11.286], [3.982, 8.253, 11.639], [9.732, 9.472, 10.186], [7.162, 8.056, 10.168], [1.347, 8.107, 12.963], [2.064, 4.099, 7.608], [2.836, 9.889, 9.365], [4.417, 6.721, 11.528], [1.741, 9.798, 5.634], [8.814, 4.278, 10.875], [8.673, 8.107, 7.076], [3.147, 9.31, 7.832], [0.556, 9.426, 12.521], [5.213, 9.272, 11.946], [6.893, 7.264, 15.776], [3.262, 2.797, 5.568], [2.335, 5.307, 8.678], [8.228, 7.154, 14.897], [5.958, 8.548, 15.486], [8.936, 0.852, 16.684], [1.497, 10.362, 10.167], [0.245, 10.005, 6.168], [3.903, 2.688, 23.84], [10.241, 2.51, 20.235], [10.175, 4.329, 18.433], [1.462, 2.687, 23.9], [8.787, 0.952, 19.737], [2.611, 4.437, 23.474], [9.111, 7.936, 21.886], [1.07, 9.592, 18.581], [0.023, 6.186, 22.376], [9.152, 9.692, 23.836], [7.689, 6.356, 19.835], [5.118, 0.953, 18.348], [2.156, 7.903, 18.323], [7.428, 7.492, 17.361], [2.482, 4.892, 11.881], [9.151, 2.691, 23.838], [6.71, 2.689, 23.893], [2.61, 0.937, 23.474], [6.391, 0.939, 22.075], [4.837, 4.539, 18.15], [7.857, 4.438, 23.467], [3.585, 4.453, 19.784], [1.462, 9.685, 23.899], [0.024, 2.688, 22.37], [9.114, 0.945, 21.882], [1.035, 2.721, 18.614], [3.728, 0.862, 19.812], [4.944, 9.673, 20.291], [5.012, 7.909, 18.242], [10.135, 7.955, 18.275], [2.61, 7.936, 23.476], [2.722, 1.335, 14.236], [0.989, 6.179, 18.652], [5.272, 6.189, 22.366], [6.387, 4.439, 22.076], [7.858, 7.938, 23.468], [3.203, 5.162, 16.05], [6.182, 2.767, 18.37], [3.863, 0.939, 21.888], [10.203, 6.222, 20.248], [6.711, 6.189, 23.891], [3.904, 9.691, 23.845], [8.814, 8.023, 19.802], [3.862, 7.943, 21.889], [3.674, 7.972, 19.786], [7.86, 0.939, 23.465], [1.139, 0.938, 22.084], [0.026, 9.686, 22.369], [2.506, 6.184, 20.081], [8.749, 4.445, 19.759], [2.512, 2.66, 19.993], [5.273, 2.688, 22.367], [5.02, 2.774, 20.168], [7.377, 4.462, 18.243], [2.235, 0.858, 18.231], [1.137, 4.439, 22.088], [1.464, 6.186, 23.906], [3.906, 6.189, 23.842], [7.728, 9.675, 19.426], [6.711, 9.69, 23.894], [5.034, 6.158, 20.204], [9.292, 1.61, 15.325], [9.108, 4.445, 21.883], [3.86, 4.443, 21.886], [9.152, 6.188, 23.847], [7.692, 2.614, 19.92], [1.139, 7.933, 22.087], [2.264, 0.762, 16.114], [5.272, 9.69, 22.37], [6.178, 6.149, 18.443], [2.11, 4.472, 18.281], [6.388, 7.94, 22.077], [7.707, 10.397, 11.897], [3.511, 2.394, 11.867], [6.044, 5.874, 16.014], [1.021, 9.763, 16.474], [10.054, 1.012, 18.017], [6.154, 9.709, 17.462], [4.095, 10.471, 16.089], [2.477, 9.689, 20.045], [1.558, 4.522, 15.983], [8.65, 9.763, 16.502], [10.219, 9.748, 20.196], [9.959, 7.947, 15.914], [0.554, 5.997, 16.578], [1.415, 4.024, 14.249], [5.927, 1.817, 12.675], [2.787, 3.022, 13.462], [10.136, 1.162, 11.849], [1.485, 2.661, 16.552], [0.924, 7.721, 14.436], [5.053, 0.147, 14.101], [4.861, 4.402, 15.853], [6.647, 9.675, 10.719], [7.649, 1.318, 17.652], [8.362, 1.56, 13.144]]}, "structure_after_r2SCAN": {"cell_angstrom": [10.5, 10.5, 29.0], "elements": "O O O O O Si Si O O O O O O O Si O O Si O O O Si Si Si Si O O Si O O O Si O Si O O O O O O O Si O O O Si O Si O O Si Si O O Si O Si O O Si Si O O O Si O Si O O Si O Si O O O O Hf Hf O Hf Hf O O O O O O O O Hf O O Hf Hf O Hf O Hf Hf O O O Hf O Hf Hf O Hf O Hf O O O O Hf O Hf Hf O Hf O Hf O Hf O O O O O O O O O O O O O O O Hf Hf Hf O O O O O O O Ce O O Ti O O Ce O O O Ti O O O Ce Ti Ti O Ce", "tags": "000100001100000111100001011101001111100100100110101111101101001110011110211212212211111222212122211111211222112122121222111211122212112221212112111111111111111111111111", "positions_angstrom": [[8.595, 2.858, 5.094], [7.49, 2.323, 7.404], [4.572, 2.184, 7.688], [5.087, 4.334, 11.794], [8.938, 7.068, 8.345], [7.246, 3.088, 5.995], [4.482, 1.883, 6.099], [7.182, 4.684, 6.277], [8.043, 3.361, 11.939], [5.507, 2.521, 10.091], [0.291, 10.341, 7.758], [3.583, 8.041, 5.642], [9.866, 8.601, 6.052], [5.073, 6.066, 6.206], [10.054, 2.414, 5.696], [0.899, 7.002, 11.793], [2.89, 8.435, 12.883], [5.041, 1.397, 9.044], [6.136, 0.196, 9.226], [5.875, 2.416, 5.415], [7.478, 7.368, 6.244], [3.532, 6.531, 6.246], [8.811, 2.454, 8.326], [3.905, 5.223, 11.19], [6.568, 6.095, 6.78], [8.837, 3.675, 9.362], [3.691, 0.693, 9.549], [5.016, 2.717, 11.619], [2.935, 6.519, 7.766], [3.607, 4.932, 9.634], [10.207, 0.818, 5.358], [3.209, 9.513, 6.229], [10.254, 4.562, 11.51], [0.212, 10.337, 11.214], [3.222, 8.578, 10.207], [3.979, 3.599, 14.134], [8.977, 1.138, 9.208], [2.65, 5.409, 5.432], [6.499, 6.269, 8.401], [5.236, 2.694, 16.267], [4.184, 0.282, 5.854], [2.167, 3.931, 5.973], [1.102, 5.654, 9.62], [8.343, 9.506, 7.871], [10.048, 2.59, 7.306], [7.7, 6.755, 9.396], [6.524, 0.439, 14.784], [9.527, 10.202, 8.768], [8.091, 5.741, 10.577], [0.786, 3.398, 5.27], [1.005, 5.508, 11.241], [3.9, 8.244, 11.616], [9.74, 9.472, 10.186], [7.14, 8.074, 10.142], [1.278, 8.089, 12.92], [2.064, 4.099, 7.608], [2.795, 9.891, 9.358], [4.367, 6.72, 11.544], [1.741, 9.798, 5.634], [8.775, 4.294, 10.861], [8.673, 8.107, 7.076], [3.147, 9.31, 7.832], [0.526, 9.447, 12.526], [5.113, 9.294, 11.882], [6.613, 7.095, 15.703], [3.262, 2.797, 5.568], [2.335, 5.307, 8.678], [7.952, 6.947, 14.834], [5.694, 8.384, 15.381], [8.588, 0.662, 16.572], [1.484, 10.442, 10.18], [0.245, 10.005, 6.168], [3.471, 2.502, 23.69], [9.831, 2.335, 20.077], [9.788, 4.148, 18.276], [1.03, 2.501, 23.751], [8.391, 0.768, 19.606], [2.179, 4.251, 23.325], [8.679, 7.75, 21.737], [0.682, 9.434, 18.443], [-0.409, 6.0, 22.227], [8.72, 9.506, 23.687], [7.285, 6.167, 19.726], [4.755, 0.765, 18.22], [1.77, 7.737, 18.165], [7.086, 7.333, 17.302], [2.41, 4.89, 11.871], [8.719, 2.505, 23.689], [6.278, 2.503, 23.744], [2.178, 0.75, 23.324], [5.959, 0.753, 21.926], [4.46, 4.355, 17.997], [7.425, 4.252, 23.318], [3.183, 4.273, 19.633], [1.03, 9.499, 23.75], [-0.408, 2.502, 22.221], [8.682, 0.759, 21.733], [0.644, 2.548, 18.463], [3.337, 0.685, 19.664], [4.531, 9.489, 20.133], [4.635, 7.729, 18.106], [9.771, 7.778, 18.108], [2.178, 7.749, 23.327], [2.476, 1.26, 14.129], [0.602, 6.009, 18.508], [4.841, 6.003, 22.217], [5.955, 4.253, 21.927], [7.426, 7.752, 23.319], [2.872, 5.025, 15.934], [5.8, 2.582, 18.244], [3.431, 0.753, 21.739], [9.795, 6.04, 20.084], [6.279, 6.003, 23.742], [3.472, 9.505, 23.696], [8.422, 7.828, 19.627], [3.43, 7.757, 21.74], [3.27, 7.795, 19.633], [7.428, 0.753, 23.316], [0.707, 0.752, 21.935], [-0.406, 9.5, 22.22], [2.094, 6.006, 19.93], [8.362, 4.256, 19.613], [2.099, 2.483, 19.846], [4.841, 2.502, 22.218], [4.605, 2.595, 20.016], [6.992, 4.279, 18.115], [1.89, 0.68, 18.075], [0.705, 4.253, 21.939], [1.032, 6.0, 23.757], [3.474, 6.003, 23.693], [7.336, 9.489, 19.268], [6.28, 9.503, 23.745], [4.615, 5.967, 20.054], [9.011, 1.481, 15.264], [8.676, 4.258, 21.734], [3.428, 4.256, 21.737], [8.72, 6.002, 23.698], [7.284, 2.423, 19.788], [0.707, 7.747, 21.938], [1.957, 0.604, 15.978], [4.84, 9.503, 22.221], [5.794, 5.975, 18.33], [1.725, 4.297, 18.123], [5.957, 7.754, 21.928], [7.662, 10.34, 11.911], [3.442, 2.321, 11.808], [5.733, 5.722, 15.937], [0.689, 9.623, 16.31], [9.703, 0.805, 17.898], [5.8, 9.531, 17.334], [3.789, 10.314, 15.947], [2.063, 9.52, 19.904], [1.242, 4.357, 15.859], [8.35, 9.577, 16.35], [9.814, 9.553, 20.047], [9.719, 7.796, 15.747], [0.204, 5.825, 16.417], [1.152, 3.901, 14.11], [5.865, 1.81, 12.65], [2.551, 2.932, 13.332], [10.084, 1.173, 11.865], [1.145, 2.485, 16.403], [0.79, 7.597, 14.342], [4.816, 0.175, 14.016], [4.538, 4.257, 15.791], [6.592, 9.672, 10.701], [7.303, 1.135, 17.528], [8.235, 1.557, 13.09]]}, "run_times": ["melt and quench of 2 cells with the learned potential PET-MAD, 64 runs (168 atoms): 2,435 to 5,540 s each on 4 vCPUs (AMD EPYC, Intel Xeon).", "r²SCAN relaxation, 128 runs (168 atoms): 388 to 6,854 s each on 16 vCPUs (AMD EPYC, Intel Xeon).", "HSE06 single point, 3 runs (168 atoms): 588 to 840 s each on 16 vCPUs (AMD EPYC)."]}